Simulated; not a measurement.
{"material": "amorphous SiO₂/largely crystalline HfO₂ with an oxide layer of 75% Dy and 25% Rb", "family": "dipole layers between amorphous silica and largely crystalline hafnia", "design": {"dopant": "Rb", "codopant": "Dy", "share": 75}, "added_cations_1e14_per_cm2": {"Dy": 5.44, "Rb": 1.81}, "method": "Learned potentials made this structure. NEP89 quenched the two films, and PET-MAD relaxed them, and then, with every mass set to 25 u, melted the middle of the stack at 5000 K, held it at 3200 K for 4.5 ps, cooled it to 1400 K in 9 ps and then to 100 K, and relaxed it. r²SCAN in our DFT code at 500 eV (PAW, Γ point, dipole correction) then relaxed it for up to 12 steps, towards 0.12 eV/Å. Atoms tagged 0 stayed where the potentials put them, and those tagged 2 moved as one body. The undoped stacks' and crystalline oxides' values were calculated beforehand in our DFT code, with the same PAW files. A threshold shift is the vacuum step of a blank, which is the same stack with a layer of HfO₂, less this stack's. The learned potential is poor for open 4f shells, so it melted Y in place of Dy, and only the DFT relaxation tells the two apart. There Dy is trivalent, with its 4f electrons held in the core, so their levels are left out of the gap.", "check_against_measurements": "This method missed its check: for six elements, differences between mean shifts were 0.32 V off, where 0.25 was allowed and predicting no change gives 0.44. That supports a large change's direction, and not its size. The other quantities are unchecked. Measured with Dy alone, in other stacks: about −0.25 V from a 1 nm cap, of which an unknown share reached the interface (Van Elshocht et al., Journal of Vacuum Science and Technology B 27, 209, 2009). No measured shift was compared for Rb.", "limits": "There is no silicon channel, gate metal or fixed charge, and the layer was put at the interface by hand. The potentials have no explicit long-range electrostatics. PET-MAD's energies favour large dipoles more than r²SCAN's do, so it probably exaggerates differences between layers. The slab's free faces can set its gap. The melt's height is fixed by an assumed volume for each oxide, which the added thickness mostly repeats.", "note": "This is one small glass. Its step scatters from glass to glass by 0.6 to 1.2 V, depending on the layer, so only the mean of many is a prediction. A state's shares are as our DFT code divides it among the atoms, and another division would give other shares.", "caution": "Some of these results are doubtful; see the notes after them.", "zero_of_the_shifts": "The blank only adds HfO₂ to HfO₂, which should shift nothing, yet its vacuum step lies 0.26 ± 0.05 V from that of the stack with no layer, for an unknown cause. So the zero of these shifts is unsure by about that much, and those from the blank were mostly more negative than the measured ones.", "threshold_shift_of_all_cells_V": {"mean": -0.789, "standard_error": 0.092, "cells": 127, "mean_from_the_stack_with_no_layer": -0.521}, "r2SCAN": {"vacuum_step_hafnia_less_silica_eV": -0.287, "slab_gap_eV": 4.425, "highest_filled_state_shares": {"Si": 0.01, "O": 0.94, "Hf": 0.04, "Rb": 0.0, "Dy": 0.01}, "lowest_empty_state_shares": {"Si": 0.25, "O": 0.67, "Hf": 0.03, "Rb": 0.02, "Dy": 0.03}, "threshold_shift_V": -1.545, "largest_force_left_eV_per_angstrom": 1.073, "dopants": {"Dy": {"effective_coordination_number": 5.4, "oxygen_bond_angstrom": 2.245, "share_of_its_oxygens_on_Si": 0.43, "share_of_its_oxygens_on_Hf": 0.71}, "Rb": {"effective_coordination_number": 6.56, "oxygen_bond_angstrom": 2.902, "share_of_its_oxygens_on_Si": 0.94, "share_of_its_oxygens_on_Hf": 0.19}}, "Si_O_Si_bridges": 42, "oxygens_on_one_Si": 12, "O_O_bonds": 0}, "structure_from_the_learned_potentials": {"cell_angstrom": [10.5, 10.5, 29.0], "elements": "Si O O O O Si O Si O O O O O O O O Si O O O O Si Si O Si Si Si Si O O O O O O O O O Si O O O Si Si O O O Si O Si Si Si Si O O Si O O O O O O O Si Si O O Si Si O Si O O Hf O O O Hf O O Hf O Hf Hf Hf O O O Hf Hf Hf O O O O O O O O O O O Hf O Hf Hf O O O Hf Hf O Hf O Hf O O O O O Hf Hf O O O O O Hf O O O O Hf Hf O Hf O O O O O O O Hf Hf Rb O O O Dy O Rb O Dy O Dy O Dy Dy Dy O O O", "tags": "111110011001101000000000011101110111111111001001100110110110101100000001212111111121211212121212122122221121111111212222212221112212211122221222111111111111111111", "positions_angstrom": [[1.454, 8.666, 12.557], [5.568, 3.13, 10.293], [6.016, 1.167, 11.991], [1.928, 7.727, 11.269], [4.122, 10.191, 10.357], [8.188, 0.898, 6.673], [1.486, 5.811, 5.024], [2.837, 0.374, 11.037], [7.934, 7.773, 12.26], [5.612, 6.841, 7.021], [10.018, 4.666, 8.284], [8.242, 3.44, 10.102], [4.217, 5.872, 12.907], [2.063, 1.444, 7.644], [8.84, 9.182, 10.169], [3.98, 1.221, 5.696], [5.26, 0.381, 6.267], [0.76, 6.857, 7.34], [5.217, 0.581, 7.867], [10.128, 4.132, 5.777], [8.543, 2.496, 7.0], [6.962, 6.324, 7.82], [1.515, 7.2, 5.934], [6.756, 0.891, 5.861], [4.861, 9.972, 8.975], [0.975, 6.452, 10.909], [9.442, 2.35, 10.575], [7.503, 1.16, 12.723], [9.312, 0.175, 5.699], [1.584, 3.787, 13.842], [6.545, 5.079, 11.62], [1.061, 5.473, 12.176], [3.102, 7.544, 6.147], [10.365, 8.944, 12.325], [3.448, 1.82, 11.48], [2.309, 10.082, 12.353], [6.277, 9.396, 9.537], [10.476, 0.631, 16.877], [1.708, 0.182, 9.905], [10.235, 1.607, 9.276], [6.555, 5.386, 9.107], [5.003, 2.378, 11.649], [1.259, 4.335, 5.738], [4.125, 8.691, 8.282], [1.592, 5.732, 9.598], [7.865, 5.227, 6.954], [2.407, 1.551, 6.014], [1.14, 1.152, 17.876], [5.549, 4.971, 12.94], [0.943, 5.465, 8.161], [9.067, 4.085, 7.033], [7.776, 9.171, 8.983], [7.578, 2.331, 13.838], [0.387, 9.993, 7.564], [9.202, 8.197, 11.422], [7.613, 10.307, 13.641], [1.448, 0.438, 5.318], [8.632, 1.292, 11.521], [4.985, 3.413, 12.899], [7.754, 7.709, 8.252], [0.084, 3.089, 11.492], [8.077, 10.421, 8.019], [6.805, 4.228, 10.263], [0.364, 4.071, 12.818], [0.643, 8.482, 5.381], [5.111, 9.277, 5.942], [0.287, 9.986, 5.94], [4.492, 8.036, 6.825], [2.027, 2.975, 5.28], [0.948, 0.635, 8.565], [1.867, 4.512, 7.241], [9.52, 4.428, 13.558], [8.544, 9.664, 22.437], [6.954, 6.132, 16.639], [4.663, 9.658, 23.923], [9.267, 0.595, 18.054], [10.288, 0.939, 19.895], [6.138, 9.676, 20.033], [8.803, 9.686, 20.251], [2.429, 6.075, 18.422], [5.455, 8.307, 15.222], [4.96, 7.946, 19.884], [0.709, 0.903, 23.534], [5.137, 7.045, 16.572], [7.429, 0.916, 22.154], [6.113, 6.218, 20.112], [8.958, 7.8, 18.329], [5.961, 0.91, 23.548], [7.53, 6.096, 18.631], [3.301, 6.148, 22.443], [3.812, 7.828, 18.147], [1.854, 9.65, 23.961], [3.591, 9.592, 20.27], [4.663, 6.152, 23.925], [0.958, 6.181, 20.062], [1.856, 6.148, 23.962], [0.65, 9.713, 16.425], [7.109, 6.164, 23.975], [1.858, 2.649, 23.961], [8.886, 6.206, 20.321], [4.713, 4.408, 21.96], [0.712, 7.901, 23.538], [4.71, 0.906, 21.962], [0.71, 4.401, 23.537], [9.929, 8.074, 16.552], [0.829, 9.651, 19.802], [4.666, 2.66, 23.916], [6.406, 4.409, 18.459], [7.554, 2.788, 18.526], [10.328, 7.823, 19.882], [8.914, 4.511, 18.37], [5.008, 0.883, 19.808], [3.784, 4.508, 18.333], [10.326, 4.448, 19.791], [9.956, 0.915, 21.95], [6.098, 2.574, 20.011], [9.961, 7.909, 21.954], [4.714, 7.9, 21.965], [9.914, 9.664, 23.908], [5.96, 4.41, 23.55], [8.547, 6.164, 22.443], [9.235, 6.888, 15.215], [7.432, 7.912, 22.157], [7.109, 2.662, 23.97], [7.106, 9.662, 23.967], [6.338, 7.964, 18.239], [4.997, 4.4, 19.907], [3.563, 6.22, 20.251], [2.183, 0.901, 22.146], [9.915, 6.159, 23.916], [0.85, 2.641, 20.057], [8.545, 2.665, 22.439], [3.299, 9.652, 22.444], [1.009, 7.598, 17.935], [7.604, 9.604, 18.568], [3.78, 0.89, 18.23], [9.958, 4.412, 21.954], [2.187, 7.899, 22.153], [7.431, 4.417, 22.159], [2.183, 4.4, 22.148], [3.323, 6.13, 16.221], [9.917, 2.66, 23.91], [5.962, 7.908, 23.552], [3.299, 2.652, 22.439], [4.799, 7.274, 10.739], [6.429, 5.468, 14.178], [1.788, 7.929, 13.918], [3.642, 2.662, 20.354], [2.415, 9.629, 18.296], [1.161, 4.513, 18.187], [2.399, 1.334, 14.539], [8.832, 2.52, 20.175], [2.476, 2.751, 18.55], [9.973, 1.431, 15.625], [7.816, 1.012, 15.596], [8.283, 9.317, 16.338], [7.451, 8.104, 14.332], [8.128, 4.58, 15.134], [2.503, 5.853, 14.166], [6.688, 0.85, 18.115], [7.654, 2.926, 16.534], [9.957, 6.927, 10.673]]}, "structure_after_r2SCAN": {"cell_angstrom": [10.5, 10.5, 29.0], "elements": "Si O O O O Si O Si O O O O O O O O Si O O O O Si Si O Si Si Si Si O O O O O O O O O Si O O O Si Si O O O Si O Si Si Si Si O O Si O O O O O O O Si Si O O Si Si O Si O O Hf O O O Hf O O Hf O Hf Hf Hf O O O Hf Hf Hf O O O O O O O O O O O Hf O Hf Hf O O O Hf Hf O Hf O Hf O O O O O Hf Hf O O O O O Hf O O O O Hf Hf O Hf O O O O O O O Hf Hf Rb O O O Dy O Rb O Dy O Dy O Dy Dy Dy O O O", "tags": "111110011001101000000000011101110111111111001001100110110110101100000001212111111121211212121212122122221121111111212222212221112212211122221222111111111111111111", "positions_angstrom": [[1.604, 8.762, 12.569], [5.704, 3.142, 10.24], [6.013, 1.099, 11.922], [2.15, 7.799, 11.342], [4.109, 10.195, 10.344], [8.188, 0.898, 6.673], [1.486, 5.811, 5.024], [2.831, 0.416, 10.974], [8.332, 7.544, 12.276], [5.612, 6.841, 7.021], [10.018, 4.666, 8.284], [8.343, 3.55, 10.112], [4.158, 5.872, 12.726], [2.063, 1.444, 7.644], [8.818, 9.205, 10.183], [3.98, 1.221, 5.696], [5.26, 0.381, 6.267], [0.76, 6.857, 7.34], [5.217, 0.581, 7.867], [10.128, 4.132, 5.777], [8.543, 2.496, 7.0], [6.962, 6.324, 7.82], [1.515, 7.2, 5.934], [6.756, 0.891, 5.861], [4.861, 9.972, 8.975], [1.23, 6.563, 10.814], [9.507, 2.394, 10.481], [7.558, 1.086, 12.566], [9.312, 0.175, 5.699], [1.532, 3.848, 13.741], [6.618, 5.003, 11.769], [1.198, 5.5, 12.009], [3.102, 7.544, 6.147], [10.508, 8.979, 12.305], [3.471, 1.882, 11.271], [2.415, 10.194, 12.364], [6.281, 9.41, 9.558], [11.469, 0.68, 16.349], [1.656, 0.152, 9.919], [10.238, 1.626, 9.179], [6.624, 5.451, 9.176], [5.045, 2.342, 11.498], [1.259, 4.335, 5.738], [4.125, 8.691, 8.282], [1.749, 5.784, 9.506], [7.865, 5.227, 6.954], [2.407, 1.551, 6.014], [2.108, 1.405, 17.26], [5.397, 4.887, 12.901], [0.943, 5.465, 8.161], [9.067, 4.085, 7.033], [7.77, 9.168, 8.974], [7.667, 2.254, 13.686], [0.387, 9.993, 7.564], [9.415, 8.207, 11.314], [7.845, 10.231, 13.407], [1.448, 0.438, 5.318], [8.647, 1.327, 11.364], [4.893, 3.325, 12.775], [7.754, 7.709, 8.252], [0.274, 3.023, 11.316], [8.077, 10.421, 8.019], [6.892, 4.299, 10.307], [0.45, 4.106, 12.57], [0.643, 8.482, 5.381], [5.111, 9.277, 5.942], [0.287, 9.986, 5.94], [4.492, 8.036, 6.825], [2.027, 2.975, 5.28], [0.948, 0.635, 8.565], [1.867, 4.512, 7.241], [9.472, 4.516, 12.981], [9.728, 9.646, 21.859], [7.998, 6.188, 15.902], [5.847, 9.639, 23.345], [10.324, 0.582, 17.568], [11.479, 0.981, 19.333], [7.286, 9.658, 19.488], [9.975, 9.605, 19.706], [3.464, 6.081, 17.932], [6.184, 7.965, 14.721], [6.11, 7.905, 19.279], [1.893, 0.884, 22.956], [5.859, 6.57, 15.903], [8.613, 0.897, 21.576], [7.292, 6.175, 19.521], [10.123, 7.811, 17.718], [7.145, 0.892, 22.969], [8.682, 6.109, 18.018], [4.485, 6.13, 21.865], [4.921, 7.707, 17.552], [3.038, 9.632, 23.383], [4.763, 9.567, 19.652], [5.847, 6.133, 23.346], [2.069, 6.196, 19.522], [3.04, 6.129, 23.383], [1.857, 9.858, 15.996], [8.293, 6.145, 23.397], [3.042, 2.63, 23.382], [10.008, 6.229, 19.723], [5.897, 4.389, 21.381], [1.896, 7.882, 22.96], [5.894, 0.887, 21.384], [1.894, 4.382, 22.959], [11.205, 8.14, 15.94], [1.995, 9.708, 19.187], [5.85, 2.641, 23.338], [7.532, 4.414, 17.792], [8.71, 2.78, 18.04], [11.449, 7.864, 19.298], [10.015, 4.464, 17.88], [6.133, 0.852, 19.208], [4.945, 4.588, 17.683], [11.464, 4.45, 19.253], [11.14, 0.896, 21.372], [7.244, 2.572, 19.424], [11.145, 7.891, 21.376], [5.898, 7.882, 21.387], [11.098, 9.646, 23.33], [7.144, 4.392, 22.971], [9.731, 6.145, 21.864], [10.427, 6.764, 14.86], [8.616, 7.894, 21.579], [8.293, 2.643, 23.391], [8.29, 9.643, 23.388], [7.513, 7.913, 17.696], [6.138, 4.416, 19.306], [4.734, 6.172, 19.702], [3.367, 0.882, 21.568], [11.099, 6.14, 23.338], [2.045, 2.655, 19.553], [9.729, 2.646, 21.86], [4.483, 9.633, 21.866], [2.139, 7.655, 17.412], [8.734, 9.529, 18.072], [4.866, 0.897, 17.644], [11.142, 4.394, 21.375], [3.371, 7.88, 21.575], [8.615, 4.399, 21.58], [3.367, 4.381, 21.57], [3.824, 6.088, 15.764], [11.101, 2.642, 23.332], [7.146, 7.889, 22.974], [4.483, 2.634, 21.861], [5.449, 8.301, 12.112], [6.041, 5.058, 14.405], [1.997, 8.115, 13.977], [4.816, 2.675, 19.755], [3.558, 9.608, 17.678], [2.257, 4.489, 17.656], [2.962, 1.709, 14.231], [10.0, 2.5, 19.645], [3.627, 2.782, 17.981], [10.796, 1.251, 15.04], [8.642, 0.866, 15.256], [9.426, 9.282, 15.796], [8.387, 7.923, 14.363], [8.203, 4.209, 14.581], [2.446, 5.86, 14.07], [7.781, 0.78, 17.52], [8.808, 2.82, 16.076], [10.26, 7.109, 10.456]]}, "notes_on_the_results": {"known_limit": "Where our DFT code holds a lanthanide's 4f shell in the core, it uses pslibrary's PAW files with an added f projector. That projector was set by agreement with VASP, so a repeat in VASP isn't wholly independent. "}, "run_times": ["melt and quench of 2 cells with the learned potential PET-MAD, 64 runs (162 atoms): 2,013 to 7,165 s each on 4 vCPUs (AMD EPYC, Intel Xeon).", "r²SCAN relaxation in our DFT code, 127 runs (162 atoms): 134 to 1,082 s each on 16 vCPUs (AMD EPYC, Intel Xeon).", "HSE06 single point in our DFT code, 4 runs (162 atoms): 441 to 840 s each on 16 vCPUs (AMD EPYC, Intel Xeon)."]}